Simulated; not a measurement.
{"formula": "CdIn2GeAs4", "space_group": "I-42m", "property": "Bader charges", "method": {"name": "r²SCAN+rVV10, with Bader's analysis of the density", "program": "our DFT code", "known_error": "In our tests on over 100 crystals, our DFT code's and VASP's mean charges of an element differed by 0.01 e in the median, and by about 0.3 e at most, in perchlorates, where our DFT code's match a calculation with all the electrons."}, "notes": ["A Bader charge is not an oxidation state: in a salt it's usually smaller, and in an alloy it also counts how the atoms share the space.", "Our own script averages the atoms' charges, and gives any maximum of the density on a bond between two like atoms of a non-metal or metalloid to those atoms."], "caution": "The crystal's structure or ground state is in some doubt; see the notes after the results.", "values": {"mean_charges_e": {"Cd": 0.56, "In": 0.82, "Ge": 0.57, "As": -0.69}, "mean_basin_volumes_Å3": {"Cd": 23.4, "In": 23.2, "Ge": 19.4, "As": 30.7}}, "structure": {"cell": {"a": 6.022, "c": 11.698}, "sites": [["Cd", "2a", 0, 0, 0], ["In", "4d", 0, 0.5, 0.25], ["Ge", "2b", 0, 0, 0.5], ["As", "8i", 0.235, 0.235, 0.3812]], "relaxed_in": "r²SCAN+rVV10", "starting_structure": "a calculated one from the Alexandria database"}, "ground_state": {"method": "r²SCAN+rVV10", "program": "our DFT code", "energy_above_hull_meV_per_atom": 6, "magnetic_order": "none"}, "notes_on_the_results": {"notes": ["The remaining notes are on the crystal's structure and ground state.", "In r²SCAN+rVV10, a gap as narrow as this crystal's is often half the real one, or less."]}, "run_times": {"this_property": ["Our DFT code, r²SCAN+rVV10 single point with Bader charges (8 atoms, 200 k-points): 31 s on 4 vCPUs (Intel Xeon)."]}}